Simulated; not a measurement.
{"formula": "InPuCl5", "space_group": "P1", "property": "electric field gradients and quadrupole couplings", "method": {"name": "r²SCAN+U (U = 1 eV on Pu)", "program": "dft", "known_error": "In our tests on 74 crystals, none a known magnet or with a U, 83 quadrupole couplings lay typically 10% from the measured ones, but small ones can be far off, and in four salts with nearly degenerate d orbitals Fe's Mössbauer splittings were mostly 1.6 to 3 times too large."}, "notes": ["The gradients are for atoms at rest. Vzz is the tensor's principal value of largest size. A coupling is the size of eQVzz/h, for the isotope's tabulated quadrupole moment Q (Stone, IAEA, INDC(NDS)-0833, 2021). A site's number counts its element's sites in the structure's order.", "Spin–orbit coupling is left out, which can move the gradients at and beside In and Pu. In our tests it moved some heavy elements' by next to nothing, and Bi's in Bi₂Se₃ by over half.", "The gradients are those of the magnetic state, whose order, uneven filling of the orbitals or slight distortion can give a site a gradient or an asymmetry that the structure's symmetry forbids. Where it makes a site's atoms differ, the largest is given. An NQR line leaves out the hyperfine field of that order, which would split it.", "The remaining notes are on the crystal's structure and ground state.", "With spin–orbit coupling a gap in r²SCAN+U is usually too narrow, so it needn't be nearer the real one than the gap without.", "r²SCAN+U can choose the wrong magnetic order, or give one to a crystal that really has none."], "caution": "Some of these results are doubtful; see the notes after them.", "values": {"sites": {"In1": {"Vzz_1e21_V_per_m2": 3.41, "asymmetry": 0.4, "isotope": "115In", "quadrupole_coupling_size_MHz": 63.6, "highest_NQR_line_MHz": 10.5}, "In2": {"Vzz_1e21_V_per_m2": 10.6, "asymmetry": 0.69, "isotope": "115In", "quadrupole_coupling_size_MHz": 199, "highest_NQR_line_MHz": 31.8}, "Pu1": {"Vzz_1e21_V_per_m2": null}, "Pu2": {"Vzz_1e21_V_per_m2": null}, "Cl1": {"Vzz_1e21_V_per_m2": 13.0, "asymmetry": 0.85, "Vzz_axis": "towards a neighbouring In", "isotope": "35Cl", "quadrupole_coupling_size_MHz": 25.8, "highest_NQR_line_MHz": 14.4}, "Cl2": {"Vzz_1e21_V_per_m2": 17.4, "asymmetry": 0.27, "Vzz_axis": "towards a neighbouring In", "isotope": "35Cl", "quadrupole_coupling_size_MHz": 34.4, "highest_NQR_line_MHz": 17.4}, "Cl3": {"Vzz_1e21_V_per_m2": 15.2, "asymmetry": 0.37, "Vzz_axis": "towards a neighbouring In", "isotope": "35Cl", "quadrupole_coupling_size_MHz": 30.0, "highest_NQR_line_MHz": 15.3}, "Cl4": {"Vzz_1e21_V_per_m2": -2.46, "asymmetry": 0.85, "Vzz_axis": "at 73° to its shortest bond (to Pu)", "isotope": "35Cl", "quadrupole_coupling_size_MHz": 4.86, "highest_NQR_line_MHz": 2.71}, "Cl5": {"Vzz_1e21_V_per_m2": 6.35, "asymmetry": 0.86, "Vzz_axis": "along c", "isotope": "35Cl", "quadrupole_coupling_size_MHz": 12.5, "highest_NQR_line_MHz": 7.0}, "Cl6": {"Vzz_1e21_V_per_m2": 7.86, "asymmetry": 0.85, "Vzz_axis": "along c", "isotope": "35Cl", "quadrupole_coupling_size_MHz": 15.5, "highest_NQR_line_MHz": 8.65}, "Cl7": {"Vzz_1e21_V_per_m2": 16.5, "asymmetry": 0.1, "Vzz_axis": "towards a neighbouring In", "isotope": "35Cl", "quadrupole_coupling_size_MHz": 32.6, "highest_NQR_line_MHz": 16.3}, "Cl8": {"Vzz_1e21_V_per_m2": -11.5, "asymmetry": 1.0, "isotope": "35Cl", "quadrupole_coupling_size_MHz": 22.7, "highest_NQR_line_MHz": 13.1}, "Cl9": {"Vzz_1e21_V_per_m2": 8.35, "asymmetry": 0.21, "Vzz_axis": "along a", "isotope": "35Cl", "quadrupole_coupling_size_MHz": 16.5, "highest_NQR_line_MHz": 8.3}, "Cl10": {"Vzz_1e21_V_per_m2": 5.93, "asymmetry": 0.91, "Vzz_axis": "towards a neighbouring Pu", "isotope": "35Cl", "quadrupole_coupling_size_MHz": 11.7, "highest_NQR_line_MHz": 6.62}}}, "structure": {"cell": {"a": 5.457, "b": 8.385, "c": 10.079, "alpha": 68.38, "beta": 76.52, "gamma": 76.37}, "sites": [["In", "1a", 0, 0, 0], ["In", "1a", 0.0019, 0.926, 0.48], ["Pu", "1a", 0.445, 0.4445, 0.2947], ["Pu", "1a", 0.4466, 0.482, 0.7922], ["Cl", "1a", 0.066, 0.788, 0.74], ["Cl", "1a", 0.1903, 0.1584, 0.4844], ["Cl", "1a", 0.2922, 0.7868, 0.3117], ["Cl", "1a", 0.4312, 0.1756, 0.0072], ["Cl", "1a", 0.485, 0.6148, 0.0004], ["Cl", "1a", 0.5492, 0.3474, 0.5722], ["Cl", "1a", 0.659, 0.7558, 0.5475], ["Cl", "1a", 0.7801, 0.1386, 0.2706], ["Cl", "1a", 0.9266, 0.5406, 0.239], ["Cl", "1a", 0.9681, 0.3749, 0.7995]], "relaxed_in": "r²SCAN+U (U = 1 eV on Pu)", "starting_structure": "a guess, made by putting other elements into a known structure and scaling its cell"}, "ground_state": {"method": "r²SCAN+U", "program": "dft", "energy_above_hull_meV_per_atom": 91, "magnetic_order": "antiferromagnetic", "kind_of_order_is_decided_in_this_method": false}, "notes_on_the_results": {"notes": ["In 10²¹ V/m², Vzz comes out as −14.0 (asymmetry 0.65) at Pu1 and +12.6 (asymmetry 0.48) at Pu2. That isn't given as a value, since the f shell may be partly filled, and this calculation can't be relied on for which of its orbitals are filled.", "By Löwdin's projections, Cl2's p orbital along the axis of Vzz holds 1.61 electrons, and the two across it 1.89 each on average; Cl3's p orbital along the axis of Vzz holds 1.64 electrons, and the two across it 1.88 each on average; Cl7's p orbital along the axis of Vzz holds 1.63 electrons, and the two across it 1.89 each on average. These counts move charge from anions to cations, so they compare only between sites with like neighbours, and to about 0.03 electron. In our tests such counts followed large changes of a gradient, but not always those of about 10%.", "Where the asymmetry is near 1, Vzz's sign and axis say little.", "The remaining notes are on the crystal's structure and ground state.", "The crystal's relaxation began in space group C2/c with 14 atoms in the primitive cell, and didn't keep that symmetry.", "The ground state's moments on plutonium are the spins alone, without the orbital moments that spin–orbit coupling brings. The real moments on plutonium, and their order, may be quite different, or they may vanish.", "The magnetic order is undecided, since a start with parallel spins from this structure ends lower.", "Against the structure on which the magnetic orders were first compared, the lowest one's relaxation strains the crystal by up to 28.1% and shifts atoms by up to 1.93 Å.", "Relaxed from the crystal's structure, a start with parallel spins ends as low or lower, so the magnetic order is in doubt.", "The electrons with a U may settle in several states, and this is the lowest that a search found in this cell. An order of f orbitals can distort a crystal far more here than it really does."]}, "run_times": {"this_property": ["r²SCAN+U single point with electric field gradients (28 atoms, 56 k-points, spin-polarised): 6.1 min on 16 vCPUs (Intel Xeon).", "r²SCAN+U single point (28 atoms, 56 k-points, spin-polarised): 6.4 min on 16 vCPUs (Intel Xeon).", "Together these used 3.3 vCPU-hours."]}}